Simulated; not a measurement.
{"material": "amorphous SiO₂/largely crystalline HfO₂ with an oxide layer of 50% Ca and 50% Ga", "family": "dipole layers between amorphous silica and largely crystalline hafnia", "design": {"dopant": "Ca", "codopant": "Ga", "share": 50}, "added_cations_1e14_per_cm2": {"Ca": 3.63, "Ga": 3.63}, "method": "Learned potentials made this structure. NEP89 quenched the two films, and PET-MAD relaxed them, and then, with every mass set to 25 u, melted the middle of the stack at 5000 K, held it at 3200 K for 4.5 ps, cooled it to 1400 K in 9 ps and then to 100 K, and relaxed it. r²SCAN at 500 eV (PAW, Γ point, dipole correction) then relaxed it for up to 12 steps, towards 0.12 eV/Å. Atoms tagged 0 stayed where the potentials put them, and those tagged 2 moved as one body. The undoped stacks' and crystalline oxides' values were calculated beforehand in the DFT code, with the same PAW files. A threshold shift is the vacuum step of a blank, which is the same stack with a layer of HfO₂, less this stack's.", "check_against_measurements": "This method missed its check: for six elements, differences between mean shifts were 0.32 V off, where 0.25 was allowed and predicting no change gives 0.44. That supports a large change's direction, and not its size. The other quantities are unchecked. No measured shift was compared for Ca. No measured shift was compared for Ga.", "limits": "There is no silicon channel, gate metal or fixed charge, and the layer was put at the interface by hand. The potentials have no explicit long-range electrostatics. PET-MAD's energies favour large dipoles more than r²SCAN's do, so it probably exaggerates differences between layers. The slab's free faces can set its gap. The melt's height is fixed by an assumed volume for each oxide, which the added thickness mostly repeats.", "note": "This is one small glass. Its step scatters from glass to glass by 0.6 to 1.2 V, depending on the layer, so only the mean of many is a prediction. A state's shares are as the DFT code divides it among the atoms, and another division would give other shares.", "zero_of_the_shifts": "The blank only adds HfO₂ to HfO₂, which should shift nothing, yet its vacuum step lies 0.26 ± 0.05 V from that of the stack with no layer, for an unknown cause. So the zero of these shifts is unsure by about that much, and those from the blank were mostly more negative than the measured ones.", "threshold_shift_of_all_cells_V": {"mean": -0.454, "standard_error": 0.081, "cells": 127, "mean_from_the_stack_with_no_layer": -0.193}, "r2SCAN": {"vacuum_step_hafnia_less_silica_eV": -1.354, "slab_gap_eV": 3.766, "highest_filled_state_shares": {"O": 0.95, "Si": 0.03, "Hf": 0.0, "Ca": 0.02, "Ga": 0.0}, "lowest_empty_state_shares": {"O": 0.53, "Si": 0.03, "Hf": 0.2, "Ca": 0.06, "Ga": 0.18}, "threshold_shift_V": 0.587, "largest_force_left_eV_per_angstrom": 0.08, "dopants": {"Ca": {"effective_coordination_number": 5.41, "oxygen_bond_angstrom": 2.396, "share_of_its_oxygens_on_Si": 0.65, "share_of_its_oxygens_on_Hf": 0.39}, "Ga": {"effective_coordination_number": 4.17, "oxygen_bond_angstrom": 1.886, "share_of_its_oxygens_on_Si": 0.53, "share_of_its_oxygens_on_Hf": 0.47}}, "Si_O_Si_bridges": 42, "oxygens_on_one_Si": 13, "O_O_bonds": 0}, "structure_from_the_learned_potentials": {"cell_angstrom": [10.5, 10.5, 29.0], "elements": "O Si Si O O Si Si O O Si O O O O O O Si Si O O O O O Si O O O O O Si O O Si Si Si O O O O O Si O Si O O Si O Si O O O O O O Si Si Si O Si O Si O O O O O Si Si Si O O O O O Hf O O O O O Hf O Hf O Hf O O O O Hf O O O O O Hf O Hf Hf O Hf O O Hf Hf O O O O Hf O O Hf O O Hf Hf O Hf Hf O Hf Hf O O O Hf O O O O Hf O Hf O O Hf Hf O O O O O O O Ca O Ca O O O Ga O Ca Ga O Ga O Ca O Ga O", "tags": "100010010110110111110011000011111010011100101100100110011100101100100111222212212121221211222221122221211212112212211212111111212112211222111111111111111111111111", "positions_angstrom": [[0.779, 4.574, 10.369], [0.858, 0.258, 6.826], [0.683, 7.931, 6.478], [0.767, 7.976, 8.109], [7.773, 1.838, 13.435], [5.648, 7.048, 6.733], [1.409, 3.101, 6.891], [10.345, 4.321, 12.907], [6.904, 7.275, 5.681], [2.332, 1.527, 12.473], [0.396, 8.38, 12.4], [8.52, 2.298, 8.354], [7.339, 1.612, 10.716], [9.7, 9.64, 14.409], [2.857, 6.079, 8.198], [2.682, 2.229, 13.923], [10.256, 4.794, 14.455], [4.488, 9.86, 12.672], [9.53, 6.254, 11.373], [1.867, 9.281, 10.449], [10.346, 3.455, 6.633], [1.143, 9.414, 5.944], [3.493, 0.506, 12.041], [8.614, 9.783, 15.603], [4.306, 6.373, 6.077], [8.108, 4.556, 7.132], [7.948, 8.412, 7.765], [8.141, 2.042, 5.881], [4.422, 9.869, 14.322], [7.923, 2.796, 9.829], [8.977, 3.608, 10.763], [2.338, 6.864, 10.886], [5.842, 7.988, 10.67], [8.178, 8.204, 6.145], [5.57, 9.876, 15.459], [1.36, 10.481, 8.349], [1.685, 6.778, 5.95], [2.08, 2.458, 11.154], [6.171, 9.282, 9.722], [1.168, 4.436, 15.225], [8.206, 0.493, 6.434], [6.148, 6.028, 7.881], [7.337, 0.886, 12.232], [6.993, 0.261, 7.529], [9.983, 6.422, 14.555], [1.891, 8.235, 11.728], [1.627, 2.932, 8.478], [8.802, 3.104, 6.957], [9.838, 8.569, 9.913], [5.395, 8.51, 7.462], [6.852, 3.969, 9.383], [8.411, 10.107, 12.037], [4.816, 6.863, 10.027], [9.749, 0.4, 6.948], [2.838, 5.842, 6.604], [1.987, 3.562, 9.982], [8.902, 7.238, 10.184], [7.416, 7.489, 10.952], [6.639, 9.308, 8.198], [1.596, 1.596, 6.258], [10.018, 4.673, 11.356], [2.412, 4.269, 6.318], [5.182, 8.464, 12.033], [5.881, 0.261, 12.449], [9.667, 7.594, 5.955], [8.064, 9.692, 5.44], [3.344, 6.13, 9.797], [0.899, 9.18, 9.2], [7.376, 5.182, 8.45], [8.544, 6.155, 9.041], [2.892, 8.721, 12.878], [3.322, 4.515, 10.078], [4.723, 6.511, 21.749], [4.393, 8.26, 23.56], [3.244, 10.011, 23.134], [7.202, 4.761, 23.514], [0.915, 3.151, 17.803], [9.646, 8.264, 23.557], [7.244, 10.014, 21.554], [8.843, 3.089, 17.874], [0.581, 1.261, 22.028], [7.106, 6.602, 14.88], [5.837, 4.76, 22.036], [7.113, 9.66, 14.93], [3.247, 3.01, 23.132], [1.95, 4.766, 23.51], [0.936, 1.217, 16.08], [7.25, 6.505, 21.552], [6.126, 1.36, 19.892], [7.55, 9.947, 19.533], [4.72, 3.011, 21.741], [4.719, 10.013, 21.75], [9.972, 6.514, 21.744], [1.948, 1.261, 23.5], [9.645, 4.766, 23.56], [2.137, 10.039, 19.425], [6.137, 8.145, 19.957], [8.5, 6.511, 23.137], [5.836, 1.263, 22.039], [9.643, 1.257, 23.556], [8.499, 3.012, 23.142], [8.637, 8.272, 19.259], [1.995, 3.015, 21.548], [2.305, 2.959, 19.374], [2.118, 2.692, 15.8], [7.251, 3.011, 21.556], [3.366, 2.522, 17.381], [9.971, 3.015, 21.752], [0.86, 1.386, 19.782], [10.172, 1.379, 17.866], [9.965, 10.011, 21.739], [7.204, 8.26, 23.506], [10.087, 4.656, 18.408], [1.995, 10.008, 21.547], [2.0, 6.51, 21.548], [7.413, 3.006, 19.409], [7.495, 6.503, 19.423], [4.39, 1.265, 23.56], [4.746, 8.388, 18.399], [3.247, 6.51, 23.135], [8.816, 8.432, 16.486], [4.867, 1.214, 18.128], [2.311, 6.532, 19.45], [8.66, 4.787, 19.808], [3.44, 4.679, 19.17], [3.533, 10.019, 17.908], [0.586, 4.765, 22.033], [3.38, 8.366, 19.905], [1.952, 8.263, 23.504], [0.941, 4.692, 19.949], [6.106, 6.511, 17.894], [8.499, 10.01, 23.136], [7.201, 1.265, 23.515], [10.403, 8.078, 17.796], [0.894, 8.122, 19.764], [4.392, 4.757, 23.555], [0.585, 8.264, 22.029], [5.833, 8.262, 22.036], [8.87, 6.17, 17.655], [3.416, 1.295, 19.674], [6.14, 4.776, 19.83], [8.645, 1.081, 19.311], [0.447, 10.015, 18.169], [1.181, 8.241, 16.303], [0.911, 6.203, 17.92], [8.523, 7.745, 13.203], [3.454, 6.957, 17.854], [2.308, 6.373, 16.055], [5.166, 8.438, 16.231], [5.993, 3.081, 17.891], [6.143, 9.982, 18.17], [8.6, 6.244, 15.841], [4.559, 5.198, 16.215], [1.671, 9.797, 14.842], [5.691, 6.629, 16.015], [5.481, 0.842, 16.147], [10.104, 10.104, 12.625], [0.964, 0.726, 12.851], [7.479, 2.421, 15.514], [8.981, 4.306, 15.357], [4.983, 4.75, 18.082], [8.737, 0.635, 16.486]]}, "structure_after_r2SCAN": {"cell_angstrom": [10.5, 10.5, 29.0], "elements": "O Si Si O O Si Si O O Si O O O O O O Si Si O O O O O Si O O O O O Si O O Si Si Si O O O O O Si O Si O O Si O Si O O O O O O Si Si Si O Si O Si O O O O O Si Si Si O O O O O Hf O O O O O Hf O Hf O Hf O O O O Hf O O O O O Hf O Hf Hf O Hf O O Hf Hf O O O O Hf O O Hf O O Hf Hf O Hf Hf O Hf Hf O O O Hf O O O O Hf O Hf O O Hf Hf O O O O O O O Ca O Ca O O O Ga O Ca Ga O Ga O Ca O Ga O", "tags": "100010010110110111110011000011111010011100101100100110011100101100100111222212212121221211222221122221211212112212211212111111212112211222111111111111111111111111", "positions_angstrom": [[0.902, 4.555, 10.329], [0.858, 0.258, 6.826], [0.683, 7.931, 6.478], [0.767, 7.976, 8.109], [7.996, 1.787, 13.401], [5.648, 7.048, 6.733], [1.409, 3.101, 6.891], [10.525, 4.243, 12.81], [6.904, 7.275, 5.681], [2.585, 1.476, 12.357], [0.548, 8.361, 12.326], [8.52, 2.298, 8.354], [7.408, 1.631, 10.718], [10.002, 9.606, 14.316], [2.857, 6.079, 8.198], [3.005, 2.173, 13.782], [10.582, 4.716, 14.356], [4.686, 9.802, 12.613], [9.651, 6.234, 11.304], [1.968, 9.232, 10.369], [10.346, 3.455, 6.633], [1.143, 9.414, 5.944], [3.739, 0.448, 11.907], [8.922, 9.673, 15.507], [4.306, 6.373, 6.077], [8.108, 4.556, 7.132], [7.948, 8.412, 7.765], [8.141, 2.042, 5.881], [4.644, 9.785, 14.263], [7.955, 2.819, 9.822], [9.045, 3.639, 10.703], [2.452, 6.815, 10.878], [5.946, 7.934, 10.65], [8.178, 8.204, 6.145], [5.896, 9.749, 15.299], [1.36, 10.481, 8.349], [1.685, 6.778, 5.95], [2.274, 2.415, 11.067], [6.21, 9.26, 9.729], [1.525, 4.336, 15.052], [8.206, 0.493, 6.434], [6.148, 6.028, 7.881], [7.53, 0.857, 12.197], [6.993, 0.261, 7.529], [10.346, 6.344, 14.435], [2.031, 8.212, 11.659], [1.627, 2.932, 8.478], [8.802, 3.104, 6.957], [9.88, 8.579, 9.906], [5.395, 8.51, 7.462], [6.852, 3.969, 9.383], [8.643, 10.136, 11.93], [4.903, 6.831, 10.007], [9.749, 0.4, 6.948], [2.838, 5.842, 6.604], [2.102, 3.544, 9.937], [8.977, 7.217, 10.135], [7.519, 7.465, 10.918], [6.639, 9.308, 8.198], [1.596, 1.596, 6.258], [10.134, 4.654, 11.294], [2.412, 4.269, 6.318], [5.344, 8.376, 12.044], [6.11, 0.164, 12.439], [9.667, 7.594, 5.955], [8.064, 9.692, 5.44], [3.431, 6.103, 9.763], [0.899, 9.18, 9.2], [7.376, 5.182, 8.45], [8.576, 6.142, 9.002], [3.053, 8.712, 12.784], [3.442, 4.487, 10.013], [5.222, 6.356, 21.552], [4.892, 8.105, 23.363], [3.743, 9.855, 22.937], [7.701, 4.606, 23.317], [1.36, 3.024, 17.61], [10.145, 8.108, 23.36], [7.744, 9.859, 21.357], [9.293, 2.935, 17.711], [1.08, 1.106, 21.831], [7.491, 6.491, 14.727], [6.336, 4.605, 21.838], [7.447, 9.512, 14.783], [3.746, 2.855, 22.935], [2.449, 4.611, 23.313], [1.313, 1.106, 15.917], [7.749, 6.35, 21.355], [6.597, 1.206, 19.696], [8.004, 9.807, 19.332], [5.22, 2.856, 21.544], [5.218, 9.858, 21.552], [10.471, 6.359, 21.547], [2.447, 1.106, 23.303], [10.144, 4.611, 23.364], [2.594, 9.884, 19.233], [6.611, 7.993, 19.76], [9.0, 6.356, 22.94], [6.334, 1.108, 21.842], [10.142, 1.101, 23.359], [8.998, 2.857, 22.945], [9.103, 8.142, 19.101], [2.494, 2.86, 21.351], [2.769, 2.814, 19.18], [2.484, 2.595, 15.67], [7.75, 2.856, 21.359], [3.794, 2.37, 17.207], [10.47, 2.86, 21.555], [1.331, 1.247, 19.578], [10.611, 1.233, 17.709], [10.464, 9.856, 21.542], [7.703, 8.105, 23.309], [10.533, 4.52, 18.215], [2.494, 9.853, 21.35], [2.498, 6.355, 21.35], [7.888, 2.854, 19.228], [7.96, 6.365, 19.235], [4.889, 1.11, 23.363], [5.195, 8.24, 18.221], [3.746, 6.355, 22.938], [9.183, 8.304, 16.351], [5.309, 1.066, 17.961], [2.772, 6.371, 19.246], [9.125, 4.639, 19.628], [3.913, 4.529, 18.989], [3.975, 9.872, 17.733], [1.085, 4.61, 21.836], [3.85, 8.206, 19.722], [2.451, 8.108, 23.307], [1.41, 4.54, 19.747], [6.56, 6.367, 17.701], [8.998, 9.855, 22.939], [7.7, 1.11, 23.318], [10.833, 7.929, 17.633], [1.367, 7.974, 19.564], [4.891, 4.601, 23.358], [1.084, 8.109, 21.832], [6.332, 8.107, 21.839], [9.321, 6.068, 17.523], [3.88, 1.15, 19.503], [6.607, 4.625, 19.629], [9.111, 0.942, 19.18], [0.881, 9.868, 17.995], [1.564, 8.1, 16.119], [1.363, 6.058, 17.727], [8.812, 7.698, 13.126], [3.898, 6.81, 17.652], [2.721, 6.273, 15.841], [5.533, 8.29, 16.046], [6.462, 2.925, 17.693], [6.583, 9.828, 17.978], [8.973, 6.2, 15.726], [4.996, 5.018, 16.048], [1.95, 9.697, 14.691], [6.07, 6.486, 15.843], [5.878, 0.712, 15.988], [10.316, 10.122, 12.55], [1.218, 0.692, 12.753], [7.822, 2.363, 15.482], [9.355, 4.241, 15.318], [5.454, 4.598, 17.903], [9.067, 0.495, 16.42]]}, "run_times": ["melt and quench of 2 cells with the learned potential PET-MAD, 64 runs (162 atoms): 1,924 to 5,153 s each on 4 vCPUs (AMD EPYC, Intel Xeon).", "r²SCAN relaxation, 127 runs (162 atoms): 104 to 951 s each on 16 vCPUs (AMD EPYC, Intel Xeon).", "HSE06 single point, 4 runs (162 atoms): 453 to 1,264 s each on 16 vCPUs (AMD EPYC, Intel Xeon)."]}